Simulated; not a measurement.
{"formula": "ZnMoTeO6", "space_group": "P2_12_12", "property": "point defect", "of": {"defect": "Zn on Te's site"}, "method": {"name": "r²SCAN+rVV10 supercell at one k-point, searched from several starting structures in PBEsol, corrected for its size, and set against HSE06's band edges", "program": "VASP 6.6.1, with our DFT code for the band edges and the permittivity, and pydefect 0.10.1 for the correction", "known_error": "This sort of defect wasn't checked systematically, but donors' levels deeper than 0.1 eV were 0.4 eV from measured ones on average, and anion vacancies' 0.6 eV; formation energies were 0.5 eV off for Schottky and Frenkel pairs, nearly all in halides, and a like calculation of neutral oxygen vacancies was 0.8 eV off."}, "notes": ["Charges from +2 to −2 were calculated, in a supercell of 72 atoms whose images lie 10.3 Å apart. There, at one mean-value k-point, away from Γ, VASP relaxed 14 defect structures with PBEsol, and then, with r²SCAN+rVV10, the best at each charge that the defect held. A relaxation stops, often at its first step in the second functional, once it is predicted to gain under 4 meV more in the first or 8 meV in the second, and that gain is counted. One that runs out of steps may have up to 50 meV left. The size correction (after Kumagai and Oba) uses a static permittivity of 7 to 23 by axis.", "This Zn has no valence electron left to give once the defect's charge is −2, so at 0 and +2 the further holes are on the host's atoms. Only the nearest neighbours are listed, so longer bonds may be left out.", "The remaining notes are on the crystal's structure and ground state.", "In a wide-gap oxide of Ti, V, Nb, Ta, Mo or W, the gap in r²SCAN+rVV10 is typically 0 to 15% below the measured edge of absorption, by our tests."], "caution": "Some of these results are doubtful; see the notes after them.", "structure": {"cell": {"a": 5.019, "b": 5.241, "c": 8.812}, "sites": [["Zn", "2a", 0, 0, 0.0237], ["Mo", "2b", 0, 0.5, 0.6892], ["Te", "2b", 0, 0.5, 0.2478], ["O", "4c", 0.1523, 0.2845, 0.5721], ["O", "4c", 0.2238, 0.6745, 0.1072], ["O", "4c", 0.2367, 0.1772, 0.2068]], "relaxed_in": "r²SCAN+rVV10", "starting_structure": "a measured one from the Crystallography Open Database"}, "values": {"stable_charges": null, "transition_levels": null, "formation_energy_with_fermi_level_at_valence_band_top_eV": null, "formation_energy_with_fermi_level_in_mid_gap_eV": null}, "ground_state": {"method": "r²SCAN+rVV10", "program": "our DFT code", "energy_above_hull_meV_per_atom": 13, "magnetic_order": "none"}, "notes_on_the_results": {"notes": ["The band edges are HSE06's, by our DFT code, 4.1 eV apart. Aligned by the mean electrostatic potential, HSE06's valence-band top lies 0.55 eV below r²SCAN+rVV10's, and its conduction-band bottom 0.33 eV above r²SCAN+rVV10's, whose gap is 3.25 eV with the supercell's settings. These values leave out spin–orbit coupling, which narrows the ground state's gap by 0.03 eV. Unless it is said below, a deep level stays put while those edges move, so its depth changes by that edge's shift.", "The defect's levels aren't settled, since at a charge of +2 the whole cell rearranged. Started from the same rearrangement, the perfect supercell gains nothing that matters in PBEsol, so the rearrangement is the defect's own, and reaches too far for this cell.", "The study goes on without counting those runs of the defect, so none of the numbers below is settled. As the Fermi level rises through the gap, the defect's charge goes from +2 to 0, then −2. (+2/0) isn't settled: at a charge of +1, its electron might trap itself in so polar a crystal, and no distortion that would trap it was calculated. Whatever that state's energy, the charges +2 and 0 cross 0.45 eV above the valence-band top and 3.68 eV below the conduction-band bottom. The charge of 0 may not be stable at all, since the state at a charge of +1 may lie lower. (0/−2) lies 1.54 eV above the valence-band top and 2.59 eV below the conduction-band bottom. It takes more than one electron at once, but there the charge −1 lies 0.10 eV higher with its hole self-trapped (and its self-interaction taken out), so near that a negative U isn't shown.", "At a charge of −2, it has 4 O at 1.93 to 2.03 Å, where Te had 4 O at 1.91 to 2.10 Å, and lies 0.5 Å off the site. At a charge of 0, it has 4 O at 1.92 to 2.11 Å, where Te had 4 O at 1.91 to 2.10 Å, and lies 0.4 Å off the site, and 2 O atoms have moved 0.9 Å off their sites. At a charge of +2, it has 5 O at 1.94 to 2.16 Å, where Te had 4 O at 1.91 to 2.10 Å, and lies 0.5 Å off the site, and 2 O atoms have moved 1.0 to 1.2 Å off their sites, and two O have formed a bond of 1.47 Å.", "Formation energy, not settled: 2.60 eV with the Fermi level in mid-gap (2.75 eV at the valence-band top and −1.53 eV at the conduction-band bottom), under the conditions of growth that favour the defect most, with chemical potentials, counted from the elements at 0 K, of −2.48 eV for Zn and −1.16 eV for Te, in equilibrium with O₂ gas at 1000 K and 1 bar, solid TeO₂ from the Materials Project and solid Zn₂Te₃O₈ from the Materials Project. Under the conditions that favour it least, it costs 0.75 eV more. Where the energy is below zero, the defect would form until it had moved the Fermi level. These energies put the crystal 13 meV per atom above its competing phases of other formulas, which is within the functional's error, so it is taken as level with them, which narrows the chemical potentials' range or fixes them.", "At a charge of −1 the defect can capture an electron from the conduction-band bottom, which frees 2.69 eV. Its luminescence isn't settled, since its levels aren't, so these numbers are only for information. The atoms then move, by 3.3 amu^½ Å in mass-weighted distance, and give 1.04 eV to phonons, so the emission peaks at 1.64 eV. Of that relaxation, 0.33 eV is the correction for the cell's size, mostly for the ions' polarisation beyond it. The motion and its forces are only those within the cell. By the forces that set off that motion, the phonons' mean energy is 46 meV, and so the Huang–Rhys factor is 23. That makes the band 0.52 eV wide at half its height in the cold, and 0.61 eV at 300 K. The two states' parabolas cross 0.65 eV up, which is the classical barrier to capture without light. Any error in HSE06's gap passes into these energies. This capture is at the level (−1/−2), 1.44 eV above the valence-band top and 2.69 eV below the conduction-band bottom. That isn't among the levels above, since the state at a charge of −1 misses being stable by 0.10 eV where it comes nearest. In that state the hole traps itself. 64% of its orbital is on one O, with 7% on one Zn nearby. The O's 3 bonds to Zn, of 1.93 to 2.07 Å, lengthen by between 0.01 and 0.30 Å, and its bond to Mo, of 2.32 Å, lengthens by 0.16 Å. The O moves 0.18 Å relative to those neighbours.", "At a charge of +2 at least one starting structure didn't settle, or rearranged the whole cell, and is left out.", "These further numbers aren't settled. Another state at a charge of +2 isn't counted, since the whole cell rearranged. A state at a charge of +1 isn't counted, since some of the charge is in a band. If they are counted, then by r²SCAN+rVV10's own states, at +2, +1, 0, −1 and −2, without the trapped one, (+2/0) lies 1.41 eV above the valence-band top, and the metastable (+2/+1) lies 1.47 eV below the conduction-band bottom. A carrier in a wide orbital is counted from its band edge there, and moves with it from r²SCAN to HSE06. The energy of so spread a hole depends on the cell. At its one k-point, the perfect crystal's highest filled level lies 0.05 eV below the valence-band top."]}, "run_times": {"this_property": ["Our DFT code, r²SCAN single point, 2 runs (18 atoms): 11 s (48 k-points) and 30 s (150 k-points) on 4 vCPUs (Intel Xeon 6975P-C).", "Our DFT code, r²SCAN single point with band energies (18 atoms, 48 k-points, bands at 71 k-points): 10 s on 16 vCPUs (AMD EPYC).", "Our DFT code, r²SCAN single point with band energies, 3 runs (18 atoms): from 12 s (48 k-points, bands at 17 k-points) to 40 s (48 k-points, bands at 46 k-points) on 4 vCPUs (Intel Xeon), summing to 71 s.", "Our DFT code, HSE06 single point with band energies (18 atoms, 24 k-points, bands at 7 k-points): 1.7 min on 16 vCPUs (AMD EPYC).", "Our DFT code, r²SCAN DFPT Γ-point phonons, permittivity and Born charges with their ground state (18 atoms, 48 k-points, further k-points of its own for the field's response): 4.5 min on 4 vCPUs (Intel Xeon Platinum 8488C).", "pydefect, finite-size charge corrections, 24 runs: 2 to 4 s each on 4 vCPUs, summing to 57 s.", "Its runs, timed or not, include those on the perfect crystal, and any on an element, but not those behind its hull of competing phases."]}}